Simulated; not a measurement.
{"material": "amorphous SiO₂/largely crystalline HfO₂ with an oxide layer of 50% Hg and 50% Zr", "family": "dipole layers between amorphous silica and largely crystalline hafnia", "design": {"dopant": "Zr", "codopant": "Hg", "share": 50}, "added_cations_1e14_per_cm2": {"Hg": 3.63, "Zr": 3.63}, "method": "Learned potentials made this structure. NEP89 quenched the two films, and PET-MAD relaxed them, and then, with every mass set to 25 u, melted the middle of the stack at 5000 K, held it at 3200 K for 4.5 ps, cooled it to 1400 K in 9 ps and then to 100 K, and relaxed it. r²SCAN at 500 eV (PAW, Γ point, dipole correction) then relaxed it for up to 12 steps, towards 0.12 eV/Å. Atoms tagged 0 stayed where the potentials put them, and those tagged 2 moved as one body. The undoped stacks' and crystalline oxides' values were calculated beforehand in the DFT code, with the same PAW files. A threshold shift is the vacuum step of a blank, which is the same stack with a layer of HfO₂, less this stack's.", "check_against_measurements": "This method missed its check: for six elements, differences between mean shifts were 0.32 V off, where 0.25 was allowed and predicting no change gives 0.44. That supports a large change's direction, and not its size. The other quantities are unchecked. No measured shift was compared for Hg. No measured shift was compared for Zr.", "limits": "There is no silicon channel, gate metal or fixed charge, and the layer was put at the interface by hand. The potentials have no explicit long-range electrostatics. PET-MAD's energies favour large dipoles more than r²SCAN's do, so it probably exaggerates differences between layers. The slab's free faces can set its gap. The melt's height is fixed by an assumed volume for each oxide, which the added thickness mostly repeats.", "note": "This is one small glass. Its step scatters from glass to glass by 0.6 to 1.2 V, depending on the layer, so only the mean of many is a prediction. A state's shares are as the DFT code divides it among the atoms, and another division would give other shares.", "zero_of_the_shifts": "The blank only adds HfO₂ to HfO₂, which should shift nothing, yet its vacuum step lies 0.26 ± 0.05 V from that of the stack with no layer, for an unknown cause. So the zero of these shifts is unsure by about that much, and those from the blank were mostly more negative than the measured ones.", "r2SCAN": {"vacuum_step_hafnia_less_silica_eV": -0.722, "slab_gap_eV": 3.093, "highest_filled_state_shares": {"Si": 0.0, "O": 0.91, "Hf": 0.04, "Hg": 0.05, "Zr": 0.0}, "lowest_empty_state_shares": {"Si": 0.01, "O": 0.51, "Hf": 0.09, "Hg": 0.39, "Zr": 0.01}, "threshold_shift_V": -0.879, "largest_force_left_eV_per_angstrom": 0.057, "dopants": {"Hg": {"effective_coordination_number": 2.59, "oxygen_bond_angstrom": 2.08, "share_of_its_oxygens_on_Si": 0.3, "share_of_its_oxygens_on_Hf": 0.7}, "Zr": {"effective_coordination_number": 4.65, "oxygen_bond_angstrom": 2.052, "share_of_its_oxygens_on_Si": 0.38, "share_of_its_oxygens_on_Hf": 0.62}}, "Si_O_Si_bridges": 42, "oxygens_on_one_Si": 12, "O_O_bonds": 0}, "structure_from_the_learned_potentials": {"cell_angstrom": [10.5, 10.5, 29.0], "elements": "Si Si Si Si O Si O O O O O O O O Si O Si O O O O Si Si O Si O Si Si O Si O Si O O Si O O Si Si O Si O O O Si O Si O O O O O O O O Si O O O Si O O O O O O Si O O O Si O O O O Hf Hf Hf O O Hf O Hf O Hf O O Hf O O Hf Hf O O Hf Hf O O Hf Hf O O O O Hf O O Hf O Hf O O Hf O O O O O O O Hf O O O O Hf Hf O O O O O Hf Hf O O O O O O O O Hf Hf Hg O O O O Zr O Hg O O Hg Hg O Zr O O Zr Zr O O", "tags": "10110101010010101001100110010000001010010001110011011111001011010101111012222222211112211112212111111122111221212121221211121121221112221212222211111111111111111111", "positions_angstrom": [[7.087, 10.327, 10.317], [0.029, 0.477, 6.154], [7.138, 2.75, 10.824], [1.322, 1.221, 9.811], [0.359, 4.674, 5.514], [0.218, 3.766, 10.993], [9.82, 3.483, 7.536], [9.889, 3.141, 14.9], [0.684, 6.24, 7.724], [7.832, 9.637, 14.057], [0.181, 1.954, 5.502], [3.672, 9.9, 7.806], [10.254, 7.462, 9.933], [10.15, 7.222, 5.525], [4.753, 3.809, 9.436], [7.643, 7.976, 5.603], [10.331, 6.108, 9.085], [6.54, 6.491, 7.401], [8.519, 3.264, 5.234], [5.969, 10.449, 9.117], [6.392, 9.3, 11.38], [5.299, 6.483, 8.413], [2.772, 0.63, 7.204], [0.178, 9.122, 15.229], [6.843, 10.491, 15.015], [7.267, 3.893, 7.456], [9.726, 9.904, 8.674], [2.861, 2.827, 11.691], [4.418, 3.445, 7.905], [9.18, 8.419, 6.03], [9.658, 9.838, 5.354], [4.358, 3.107, 6.334], [4.987, 6.878, 5.322], [2.139, 1.494, 8.432], [1.401, 9.746, 14.377], [1.559, 10.446, 6.362], [1.632, 0.863, 14.757], [0.732, 6.16, 6.094], [6.57, 6.749, 5.813], [5.199, 7.969, 8.986], [3.713, 6.039, 5.985], [9.44, 8.628, 7.649], [3.912, 6.239, 7.589], [5.814, 2.721, 9.908], [4.652, 9.479, 9.043], [4.491, 8.217, 12.9], [8.556, 4.02, 8.411], [9.779, 0.637, 7.598], [6.858, 3.515, 12.191], [9.831, 6.418, 14.135], [2.232, 6.563, 5.592], [0.206, 2.34, 10.199], [5.382, 5.322, 9.533], [7.89, 7.829, 16.575], [8.315, 3.311, 9.832], [4.328, 8.498, 14.498], [7.074, 5.351, 5.163], [8.817, 5.601, 8.734], [9.65, 4.225, 12.097], [9.993, 3.36, 5.925], [0.559, 4.926, 9.94], [2.392, 1.397, 11.036], [3.708, 4.437, 5.637], [0.571, 10.254, 9.606], [3.584, 1.677, 6.246], [4.404, 7.19, 15.369], [7.146, 3.866, 5.831], [3.606, 2.657, 13.103], [3.908, 9.488, 10.506], [8.496, 9.84, 9.711], [4.832, 9.44, 11.859], [5.812, 2.971, 5.601], [0.779, 0.14, 20.212], [0.76, 6.606, 23.785], [7.764, 6.606, 23.778], [4.263, 10.487, 22.307], [6.013, 2.652, 23.407], [7.763, 10.489, 22.309], [6.013, 4.122, 22.015], [9.515, 6.651, 21.822], [9.512, 2.651, 23.414], [2.944, 9.333, 14.807], [7.934, 4.579, 18.332], [2.403, 5.255, 17.999], [9.708, 1.265, 19.553], [6.014, 6.65, 21.822], [9.514, 4.122, 22.023], [2.732, 6.523, 19.664], [7.451, 4.476, 16.231], [0.982, 2.662, 19.711], [7.355, 9.376, 18.032], [7.764, 5.237, 22.304], [7.759, 3.799, 23.835], [0.926, 5.588, 20.166], [0.763, 5.239, 22.31], [0.11, 4.636, 13.853], [7.619, 0.138, 16.405], [10.116, 0.988, 17.561], [2.536, 1.416, 19.688], [4.091, 9.319, 18.556], [1.891, 4.837, 14.728], [1.491, 3.672, 12.084], [2.51, 1.402, 21.825], [2.512, 9.375, 22.023], [0.351, 1.861, 16.011], [5.364, 9.682, 15.053], [4.558, 0.262, 12.712], [0.761, 10.489, 22.31], [6.015, 1.399, 21.824], [0.563, 4.32, 18.634], [2.509, 6.653, 21.826], [1.261, 9.602, 12.803], [4.263, 5.238, 22.306], [7.602, 5.411, 20.174], [4.265, 6.604, 23.78], [6.572, 2.837, 18.173], [9.512, 9.374, 22.018], [4.264, 3.797, 23.833], [4.221, 0.126, 20.226], [6.014, 9.371, 22.018], [5.791, 1.542, 19.632], [3.96, 2.488, 15.968], [9.635, 5.535, 17.948], [0.762, 1.357, 23.785], [4.254, 7.955, 20.013], [5.955, 6.78, 19.762], [2.513, 2.651, 23.41], [7.783, 0.607, 19.884], [7.761, 9.048, 23.835], [0.76, 9.049, 23.836], [7.201, 8.3, 19.736], [4.294, 5.435, 20.193], [6.117, 6.556, 16.258], [2.512, 7.902, 23.412], [4.264, 9.046, 23.834], [0.763, 3.799, 23.837], [9.224, 3.171, 18.951], [7.763, 1.356, 23.784], [2.509, 7.99, 18.232], [4.262, 1.355, 23.779], [2.513, 4.124, 22.021], [9.512, 1.402, 21.828], [6.013, 7.9, 23.407], [9.512, 7.9, 23.408], [9.5, 7.588, 19.911], [9.378, 9.19, 18.574], [3.54, 3.715, 10.515], [6.207, 5.718, 18.081], [7.425, 1.188, 11.114], [2.985, 4.374, 16.252], [7.09, 6.792, 14.374], [0.827, 9.214, 17.726], [2.678, 0.23, 18.047], [4.114, 2.572, 19.392], [7.039, 5.211, 13.157], [0.579, 8.343, 11.468], [5.696, 0.141, 18.212], [8.81, 8.011, 14.845], [5.581, 8.156, 17.63], [6.153, 1.507, 14.768], [3.976, 1.188, 14.365], [6.059, 3.067, 16.266], [1.367, 3.179, 16.981], [4.959, 4.784, 15.94]]}, "structure_after_r2SCAN": {"cell_angstrom": [10.5, 10.5, 29.0], "elements": "Si Si Si Si O Si O O O O O O O O Si O Si O O O O Si Si O Si O Si Si O Si O Si O O Si O O Si Si O Si O O O Si O Si O O O O O O O O Si O O O Si O O O O O O Si O O O Si O O O O Hf Hf Hf O O Hf O Hf O Hf O O Hf O O Hf Hf O O Hf Hf O O Hf Hf O O O O Hf O O Hf O Hf O O Hf O O O O O O O Hf O O O O Hf Hf O O O O O Hf Hf O O O O O O O O Hf Hf Hg O O O O Zr O Hg O O Hg Hg O Zr O O Zr Zr O O", "tags": "10110101010010101001100110010000001010010001110011011111001011010101111012222222211112211112212111111122111221212121221211121121221112221212222211111111111111111111", "positions_angstrom": [[7.09, 10.301, 10.292], [0.029, 0.477, 6.154], [7.174, 2.713, 10.793], [1.342, 1.199, 9.819], [0.359, 4.674, 5.514], [0.273, 3.745, 11.022], [9.82, 3.483, 7.536], [10.248, 2.958, 14.897], [0.684, 6.24, 7.724], [8.132, 9.458, 13.834], [0.181, 1.954, 5.502], [3.672, 9.9, 7.806], [10.281, 7.467, 9.931], [10.15, 7.222, 5.525], [4.786, 3.792, 9.43], [7.643, 7.976, 5.603], [10.336, 6.099, 9.093], [6.54, 6.491, 7.401], [8.519, 3.264, 5.234], [5.955, 10.467, 9.109], [6.445, 9.201, 11.292], [5.299, 6.483, 8.413], [2.772, 0.63, 7.204], [0.476, 9.056, 15.147], [7.169, 10.282, 14.846], [7.267, 3.893, 7.456], [9.726, 9.904, 8.674], [2.944, 2.739, 11.704], [4.418, 3.445, 7.905], [9.18, 8.419, 6.03], [9.658, 9.838, 5.354], [4.358, 3.107, 6.334], [4.987, 6.878, 5.322], [2.139, 1.494, 8.432], [1.761, 9.564, 14.325], [1.559, 10.446, 6.362], [2.017, 0.689, 14.657], [0.732, 6.16, 6.094], [6.57, 6.749, 5.813], [5.235, 7.98, 8.939], [3.713, 6.039, 5.985], [9.44, 8.628, 7.649], [3.912, 6.239, 7.589], [5.88, 2.714, 9.839], [4.66, 9.472, 9.03], [4.629, 8.073, 12.825], [8.556, 4.02, 8.411], [9.779, 0.637, 7.598], [6.875, 3.489, 12.14], [10.202, 6.345, 14.076], [2.232, 6.563, 5.592], [0.25, 2.332, 10.21], [5.373, 5.32, 9.532], [8.352, 7.551, 16.521], [8.365, 3.292, 9.829], [4.623, 8.298, 14.445], [7.074, 5.351, 5.163], [8.817, 5.601, 8.734], [9.742, 4.152, 12.174], [9.993, 3.36, 5.925], [0.558, 4.928, 9.971], [2.415, 1.33, 11.042], [3.708, 4.437, 5.637], [0.574, 10.242, 9.604], [3.584, 1.677, 6.246], [4.787, 6.959, 15.252], [7.146, 3.866, 5.831], [3.736, 2.544, 13.083], [3.918, 9.401, 10.487], [8.495, 9.836, 9.682], [4.896, 9.313, 11.804], [5.812, 2.971, 5.601], [1.279, -0.133, 20.157], [1.275, 6.331, 23.74], [8.278, 6.33, 23.733], [4.778, 10.212, 22.262], [6.527, 2.376, 23.363], [8.277, 10.213, 22.264], [6.527, 3.847, 21.97], [10.029, 6.375, 21.777], [10.026, 2.376, 23.37], [3.242, 9.091, 14.857], [8.415, 4.308, 18.24], [2.862, 4.997, 17.944], [10.204, 1.033, 19.537], [6.528, 6.374, 21.777], [10.028, 3.847, 21.979], [3.221, 6.242, 19.615], [7.85, 4.222, 16.118], [1.494, 2.38, 19.633], [7.834, 9.098, 17.904], [8.278, 4.961, 22.26], [8.273, 3.524, 23.79], [1.408, 5.313, 20.116], [1.278, 4.963, 22.266], [0.391, 4.51, 13.876], [8.011, -0.2, 16.212], [10.502, 0.774, 17.516], [3.057, 1.15, 19.647], [4.593, 9.05, 18.501], [2.195, 4.709, 14.684], [1.587, 3.631, 12.082], [3.024, 1.127, 21.78], [3.026, 9.1, 21.979], [0.711, 1.636, 15.949], [5.672, 9.507, 14.894], [4.695, 0.163, 12.619], [1.275, 10.214, 22.266], [6.529, 1.124, 21.78], [1.028, 4.051, 18.586], [3.023, 6.378, 21.782], [1.71, 9.34, 12.751], [4.777, 4.962, 22.261], [8.123, 5.139, 20.108], [4.779, 6.328, 23.736], [7.063, 2.583, 18.094], [10.026, 9.098, 21.974], [4.778, 3.521, 23.788], [4.736, -0.158, 20.175], [6.528, 9.096, 21.973], [6.316, 1.266, 19.58], [4.341, 2.315, 15.896], [10.122, 5.183, 17.758], [1.276, 1.081, 23.741], [4.773, 7.656, 19.92], [6.459, 6.464, 19.738], [3.027, 2.375, 23.366], [8.29, 0.36, 19.878], [8.276, 8.772, 23.79], [1.274, 8.773, 23.791], [7.624, 8.041, 19.6], [4.789, 5.15, 20.141], [6.513, 6.351, 16.177], [3.026, 7.626, 23.367], [4.778, 8.77, 23.79], [1.277, 3.524, 23.793], [9.692, 2.944, 19.004], [8.277, 1.081, 23.74], [2.968, 7.742, 18.23], [4.776, 1.079, 23.735], [3.027, 3.848, 21.977], [10.026, 1.127, 21.783], [6.527, 7.624, 23.363], [10.026, 7.625, 23.363], [9.954, 7.366, 19.901], [9.844, 8.904, 18.509], [3.593, 3.632, 10.513], [6.732, 5.515, 18.004], [7.429, 1.152, 11.099], [3.352, 4.196, 16.158], [7.447, 6.689, 14.316], [1.317, 9.017, 17.723], [3.182, -0.031, 17.992], [4.634, 2.292, 19.362], [7.276, 5.148, 13.09], [0.79, 8.246, 11.417], [6.207, -0.11, 18.157], [9.164, 7.914, 14.774], [6.014, 7.97, 17.426], [6.504, 1.31, 14.675], [4.259, 1.055, 14.314], [6.456, 2.854, 16.21], [1.783, 2.929, 16.887], [5.345, 4.585, 15.945]]}, "run_times": ["melt and quench of 2 cells with the learned potential PET-MAD, 64 runs (164 atoms): 2,432 to 6,068 s each on 4 vCPUs (AMD EPYC, Intel Xeon).", "r²SCAN relaxation, 117 runs (164 atoms): 139 to 2,108 s each on 16 vCPUs (AMD EPYC, Intel Xeon).", "HSE06 single point, 2 runs (164 atoms): 415 to 482 s each on 16 vCPUs (AMD EPYC)."]}